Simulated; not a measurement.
{"formula": "MgGa2O4", "space_group": "Fd-3m", "property": "large polarons", "method": {"name": "r²SCAN, by Fröhlich's model and Feynman's solution of it, from the band masses, the Born charges and the vibrations at Γ", "program": "dft", "known_error": "In our tests on six simple semiconductors and halides, the electrons' coupling lay within 20% of the value that follows from measurements in five (listed by Devreese, arXiv:cond-mat/0004497) and was half of it in CuCl (whose measured phonon we took from memory), and holes, edges of d or f bands and compounds of Pb, Bi or Po weren't tested."}, "notes": ["Masses are in electron masses, at the polar phonons' energy from each band edge, and α is the Fröhlich coupling. The model leaves out short-range forces, which can trap a carrier whatever its α.", "Here k is in the reciprocal vectors of the cell that is given.", "The remaining notes are on the crystal's structure and ground state.", "The gap in r²SCAN is typically 20 to 30% too narrow, by our tests."], "caution": "The crystal's structure or ground state is in some doubt; see the notes after the results.", "values": {"electron_frohlich_coupling": 1.34, "electron_polaron_binding_meV": 113, "electron_polaron_mass_m_e": 0.4, "hole_frohlich_coupling": 3.84, "hole_polaron_binding_meV": 334, "hole_polaron_mass_m_e": null, "mean_longitudinal_polar_phonon_meV": 82}, "structure": {"origin_choice": 2, "cell": {"a": 8.339}, "sites": [["Mg", "8a", 0.125, 0.125, 0.125], ["Ga", "16d", 0.5, 0.5, 0.5], ["O", "32e", 0.2613, 0.2613, 0.2613]], "relaxed_in": "r²SCAN", "starting_structure": "a calculated one from the Open Quantum Materials Database"}, "ground_state": {"method": "r²SCAN", "program": "dft", "energy_above_hull_meV_per_atom": 20, "magnetic_order": "none"}, "notes_on_the_results": {"notes": ["ε∞ is 3.43 and ε₀ is 9.60, and 1/ε∞ − 1/ε₀, as a mean over directions, is 0.187. The longitudinal polar modes that screen most lie between 65 and 88 meV.", "Electrons, at Γ: the conductivity mass is 0.32, and α uses ⟨√m⟩² = 0.31. Summed over the polar modes, α is 1.34, and with a mean phonon of 82 meV the length √(ħ/2mω) is 12.2 Å. The polaron is bound by 113 meV, and its mass is 0.40.", "Holes, at Γ: the conductivity mass is 3.0, and α uses ⟨√m⟩² = 2.5, over 3 bands. Summed over the polar modes, α is 3.84, and with a mean phonon of 82 meV the length √(ħ/2mω) is 4.3 Å. The polaron is bound by 334 meV, and its mass is 7.4. The bands' mixing, which is left out, would make the polaron heavier. By direction and band, the masses run from about 1.0 to 12 or more, so one mass stands for them only roughly. So heavy a carrier, with so short a length, may really be a small polaron, which this model doesn't describe. Many carriers would lie further from the edge than the band was followed, so the conductivity mass and the polaron's mass are rough. The band is no ellipsoid, and by a rough estimate its warping could change the polaron's mass by over a fifth. So the polaron's mass counts as no value. Another valley at a point near k = (0.65, 0.65, 0), 0.07 eV further from the gap, is left out. By another interpolation of the bands, summed over the whole zone with any other valleys, the conductivity mass is about 3.5 instead.", "Each band within 0.12 eV of an edge is calculated out to 0.4 Å⁻¹ from it, and interpolated smoothly between the calculated directions. The conductivity mass is from the carriers' mean squared speed in those bands, by Boltzmann's weights. Their kT is set to two fifths of the phonons' energy, so that a parabolic band's current would be carried at that energy.", "For the coupling and the range of masses, a band is taken as a parabola in each direction, which understates α and the polaron's mass where it flattens further out. Where it doesn't reach the phonons' energy, the parabola is fitted where it comes nearest to that, and is rough. In the coupling, a split-off band counts by its Boltzmann factor at 300 K, or is left out if it's over 0.04 eV away and flat in some direction. A polaron's mass is the conductivity mass times the factor that Feynman's whole solution gives for the ellipsoid that best fits its band.", "The remaining notes are on the crystal's structure and ground state.", "The crystal lies 20 meV per atom above another structure of this formula, one from OQMD in space group P4_122."]}, "run_times": {"this_property": ["r²SCAN DFPT Γ-point phonons, permittivity and Born charges with their ground state (14 atoms, 4×4×4 k-mesh, further k-points of its own for the field's response): 15 s on 16 vCPUs (AMD EPYC).", "r²SCAN single point with band energies, 4 runs (14 atoms, 4×4×4 k-mesh): from 6 s (bands at 17 k-points) to 10 s (bands at 49 k-points) on 4 vCPUs (AMD EPYC), summing to 30 s.", "r²SCAN single point with band energies (14 atoms, 4×4×4 k-mesh, bands at 7 k-points): 5 s on 4 vCPUs (Intel Xeon).", "Together these used 6.3 vCPU-minutes."]}}